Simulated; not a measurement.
{"series": "Ti in place of W at the grain boundaries of WSi2 (C11b)", "what_changes": "the boundary", "about": "These values are gathered from the members' own records, and the series may have further members that aren't given here. A pair of members is compared in the methods that have both. The methods disagree on it if two put it in opposite orders, each by more than any stated margin, and it's otherwise too close to tell if one is within that margin. Signs are counted likewise. A percentage is null where the mean size is within the margin. Agreement between methods doesn't show that they're right.", "quantities": [{"quantity": "segregation energy, in eV: the guest's lowest form at the boundary less its lowest in the bulk, so negative where it's bound", "methods_and_checks": ["r²SCAN relaxations, from a learned potential's search, with the other methods as single points on those structures, scaled to their own lattices. They're at 0 K, with one guest in a small periodic cell. A guest is kept to its named sort of site, in the bulk too, though it may prefer another. In our tests on 6 cases in conducting compounds, twice the area moved the lowest segregation energy by 0.03 eV on average (3% of the mean size, and at most 0.05 eV), and the change in the work of separation by 0.02 eV on average (2% of the mean size, and at most 0.03 eV). Harder searches on other potentials found a form over 0.05 eV lower, in the bulk or at the boundary, in 1 of 20 random cases, and on the faces in 1 of 20. The wider cells were of NiAl, RuAl and TiN, the searches were in those, ZrN and TaN, and neither had a silicide or an antisite. The perfect crystal's energy, from which a segregation energy counts, is corrected to a cell of 432 sites, by a method's own change there, or else by that of r²SCAN (or RPBE, for RPBE+D4). In MoSi2 and WSi2 a defect's energy can converge slowly with the cell's size. So a weak binding's sign may differ at a lower coverage. Too few measurements could be compared to pass or fail our segregation energies in conducting compounds. Against the only one, a loosely measured free energy in NiAl, r²SCAN bound the guest too strongly, by 438% of the measured size."], "members": [{"member": "(103)[010] symmetric tilt boundary", "r²SCAN": -0.37, "PBEsol": -0.27, "RPBE": -0.28}, {"member": "(211) twin boundary", "r²SCAN": -0.43, "PBEsol": -0.33, "RPBE": -0.32}, {"member": "(112)[1-10] symmetric tilt boundary", "r²SCAN": -0.81, "PBEsol": -0.69, "RPBE": -0.7}, {"member": "(114)[1-10] symmetric tilt boundary", "r²SCAN": -0.71, "PBEsol": -0.58, "RPBE": -0.58}], "agreement": {"margin": 0.05, "all methods": {"on_each_member's_sign": {"agree": 4, "disagree": 0}, "on_each_pair's_order": {"agree": 5, "disagree": 0, "too_close_to_tell": 1}}, "PBEsol against r²SCAN": {"on_each_member's_sign": {"agree": 4, "disagree": 0}, "on_each_pair's_order": {"agree": 6, "disagree": 0}, "mean_difference": 0.113, "mean_absolute_difference_as_percent_of_the_mean_size": 19.4, "mean_absolute_difference_in_changes_between_members_as_percent_of_their_mean_size": 6.9}, "RPBE against r²SCAN": {"on_each_member's_sign": {"agree": 4, "disagree": 0}, "on_each_pair's_order": {"agree": 5, "disagree": 0, "too_close_to_tell": 1}, "mean_difference": 0.11, "mean_absolute_difference_as_percent_of_the_mean_size": 19.0, "mean_absolute_difference_in_changes_between_members_as_percent_of_their_mean_size": 7.5}}}, {"quantity": "change in the ideal work of separation, in eV for each guest, when the boundary is parted into two free faces, with the guest in its lowest form on or just under either face", "methods_and_checks": ["r²SCAN relaxations, from a learned potential's search, with the other methods as single points on those structures, scaled to their own lattices. They're at 0 K, with one guest in a small periodic cell. A guest is kept to its named sort of site, in the bulk too, though it may prefer another. In our tests on 6 cases in conducting compounds, twice the area moved the lowest segregation energy by 0.03 eV on average (3% of the mean size, and at most 0.05 eV), and the change in the work of separation by 0.02 eV on average (2% of the mean size, and at most 0.03 eV). Harder searches on other potentials found a form over 0.05 eV lower, in the bulk or at the boundary, in 1 of 20 random cases, and on the faces in 1 of 20. The wider cells were of NiAl, RuAl and TiN, the searches were in those, ZrN and TaN, and neither had a silicide or an antisite. Too few measurements could be compared to pass or fail our changes to cohesion in conducting compounds. r²SCAN had the right sign for 0 of 2 guests that mechanical tests find to strengthen NiAl's boundaries, or for 2 of 2 with the guest left where the cut finds it. No other compound was checked."], "members": [{"member": "(103)[010] symmetric tilt boundary", "r²SCAN": -0.71, "PBEsol": -0.67, "RPBE": -0.65}, {"member": "(211) twin boundary", "r²SCAN": -0.16, "PBEsol": -0.17, "RPBE": -0.15}, {"member": "(112)[1-10] symmetric tilt boundary", "r²SCAN": 0.21, "PBEsol": 0.18, "RPBE": 0.17}, {"member": "(114)[1-10] symmetric tilt boundary", "r²SCAN": -0.3, "PBEsol": -0.26, "RPBE": -0.27}], "agreement": {"margin": 0.05, "all methods": {"on_each_member's_sign": {"agree": 4, "disagree": 0}, "on_each_pair's_order": {"agree": 6, "disagree": 0}}, "PBEsol against r²SCAN": {"on_each_member's_sign": {"agree": 4, "disagree": 0}, "on_each_pair's_order": {"agree": 6, "disagree": 0}, "mean_difference": 0.01, "mean_absolute_difference_as_percent_of_the_mean_size": 8.7, "mean_absolute_difference_in_changes_between_members_as_percent_of_their_mean_size": 9.0}, "RPBE against r²SCAN": {"on_each_member's_sign": {"agree": 4, "disagree": 0}, "on_each_pair's_order": {"agree": 6, "disagree": 0}, "mean_difference": 0.015, "mean_absolute_difference_as_percent_of_the_mean_size": 10.1, "mean_absolute_difference_in_changes_between_members_as_percent_of_their_mean_size": 11.0}}}]}